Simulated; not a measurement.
{"formula": "La4PdSn", "space_group": "P2_1/m", "property": "Mössbauer parameters", "of": {"nucleus": "119Sn"}, "method": {"name": "r²SCAN", "program": "dft", "known_error": "These runs use the DFT code's usual PAW data, as the ground state did."}, "notes": ["The parameters are for atoms at rest. Velocities are for the γ ray of 23.87 keV. The splitting has the sign of eQVzz, for the excited level's tabulated quadrupole moment Q of −132 mb (Stone, IAEA, INDC(NDS)-0833, 2021).", "The hyperfine field rests on the calculated magnetic order, leaves out its orbital and dipolar parts, and isn't given as a value. At Sb in Pd₂MnSb it was 15% too large (Phys. Rev. C 13, OSTI 7362589).", "The isomer shift is against CaSnO₃ or SnO₂, from the density at the nucleus by a straight line that is fitted to the measured shifts of 27 sites. How well it ranks similar crystals hasn't been tested.", "Spin–orbit coupling is left out, which can move the gradients at and beside Sn. In our tests it moved some heavy elements' by next to nothing, and Bi's in Bi₂Se₃ by over half.", "The gradients are those of the magnetic state, whose order, uneven filling of the orbitals or slight distortion can give a site a gradient or an asymmetry that the structure's symmetry forbids."], "caution": "The crystal's structure or ground state is in some doubt; see the notes after the results.", "structure": {"cell": {"a": 5.631, "b": 7.352, "c": 9.025, "beta": 99.44}, "sites": [["La", "2e", 0.159, 0.25, 0.042], ["La", "2e", 0.7841, 0.25, 0.631], ["La", "4f", 0.3236, 0.5261, 0.7314], ["Pd", "2e", 0.6544, 0.25, 0.9444], ["Sn", "2e", 0.2225, 0.25, 0.4134]], "relaxed_in": "r²SCAN", "starting_structure": "a calculated one from the Alexandria database"}, "values": {"sites": {"Sn": {"isomer_shift_mm_per_s": 1.83, "quadrupole_splitting_mm_per_s": -0.32, "Vzz_1e21_V_per_m2": 3.74, "asymmetry": 0.47, "Vzz_axis": "along b (towards a neighbouring La)", "contact_hyperfine_field_T": null}}}, "ground_state": {"method": "r²SCAN", "program": "dft", "energy_above_hull_meV_per_atom": 72, "magnetic_order": "antiferromagnetic", "kind_of_order_is_decided_in_this_method": false}, "notes_on_the_results": {"notes": ["At Sn the calculation gives a contact hyperfine field of size 0.2 T.", "By Löwdin's projections in the DFT code, Sn's valence shell holds 1.36 s and 2.98 p electrons, of which the p orbital along the axis of Vzz holds 1.01 electrons, and the two across it 0.98 each on average. These counts move charge from anions to cations, so they compare only between sites with like neighbours, and to about 0.03 electron. In our tests an imbalance of under 0.2 electron followed the gradient poorly. In a few test crystals an s electron was worth about +3.6 mm/s of shift, and a p electron −0.4.", "The remaining notes are on the crystal's structure and ground state.", "The magnetic order is undecided, since the lowest states are too close to rank with confidence. Only some starts reach its moments, and DFT often gives such a metal moments that the real one lacks, so this one's may not be real."]}, "run_times": {"this_property": ["r²SCAN single point with electric field gradients (12 atoms, 540 k-points, spin-polarised): 17 min on 16 vCPUs (Intel Xeon).", "r²SCAN single point with electric field gradients on a coarser k-mesh as a check (12 atoms, 270 k-points, spin-polarised): 11 min on 16 vCPUs (Intel Xeon).", "r²SCAN single point, 2 runs (12 atoms, 270 k-points, spin-polarised): 4.4 to 6.8 min each on 16 vCPUs (AMD EPYC).", "Together these used 10 vCPU-hours."]}}